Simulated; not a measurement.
{"formula": "CrP4", "space_group": "C2/c", "property": "relaxed structure and ground state", "method": {"name": "r²SCAN", "program": "VASP 6.6.1", "in_general": "The crystal is relaxed with density functional theory in VASP, a plane-wave PAW code, using r²SCAN, a meta-GGA functional, with spin. DFT starts from a learned potential's guess (PET-MAD or PET-OMat) where that lies near the starting structure, and from the starting structure too where the guess goes far. A few collinear magnetic orders are tried wherever a moment survives, and the relaxation keeps the starting symmetry unless such an order lowers it. All this is at 0 K, for perfectly ordered crystals, without zero-point energy, spin–orbit coupling, a Hubbard U or long-range dispersion forces. VASP gives the energies, forces and stresses, and our own optimiser moves the atoms and the cell, with the stress corrected for the finite cutoff.", "caveats": ["In our tests r²SCAN made most magnetic metals' net moments too large, a few by over half. A weak moment can be several times too large, and even a large one may not be real.", "r²SCAN puts the magnetic metals Cr, Fe and Co too low in energy beside many of their compounds, so one that has been made can seem unstable, most of all where that element is among its competing phases. In our tests, the formation energies of CoSb, Co₂P, Zr₂Co, HfCo₂, FeGe, FeSi and Cr₃Si lay about 0.1 to 0.2 eV per atom above measured ones, but those of Pt's alloys with Cr or Fe (CrPt₃, FePt, FePt₃ and Fe₃Pt) lay about as far below."]}, "notes": ["r²SCAN puts the magnetic metals Cr, Fe and Co too low in energy beside many of their compounds, so one that has been made can seem unstable, most of all where that element is among its competing phases. In our tests, the formation energies of CoSb, Co₂P, Zr₂Co, HfCo₂, FeGe, FeSi and Cr₃Si lay about 0.1 to 0.2 eV per atom above measured ones, but those of Pt's alloys with Cr or Fe (CrPt₃, FePt, FePt₃ and Fe₃Pt) lay about as far below.", "In our tests r²SCAN made most magnetic metals' net moments too large, a few by over half. A weak moment can be several times too large, and even a large one may not be real."], "structure": {"cell": {"a": 5.189, "b": 10.842, "c": 5.954, "beta": 111.46}, "sites": [["Cr", "4e", 0, 0.0708, 0.25], ["P", "8f", 0.2275, 0.2721, 0.8125], ["P", "8f", 0.2276, 0.4167, 0.3191]], "relaxed_in": "r²SCAN", "starting_structure": "a calculated one from the Materials Project", "before_relaxation": {"space_group": "C2/c", "cell": {"a": 5.174, "b": 10.696, "c": 5.725, "beta": 110.62}, "sites": [["Cr", "4e", 0, 0.061, 0.25], ["P", "8f", 0.2263, 0.2801, 0.8097], ["P", "8f", 0.2274, 0.4114, 0.3226]]}}, "values": {"volume_Å3_per_atom": 15.59, "density_g_per_cm3": 3.75, "formation_energy_eV_per_atom": -0.312, "cohesive_energy_eV_per_atom": 3.72, "band_gap_eV": 0.0, "magnetic_order": "antiferromagnetic", "net_spin_moment_μB_per_formula_unit": 0.0, "largest_atomic_spin_moment_μB": 1.54}, "notes_on_the_results": {"notes": ["Relaxed CrP₄: space group C2/c, 10 atoms in the primitive cell, 15.59 Å³ per atom, 3.75 g/cm³", "Neighbours: Cr has 6 P (2 at 2.32, 2 at 2.33 and 2 at 2.44 Å) [CrP₆ octahedron, angles 86 to 94°]. P1 has 3 P (1 at 2.20, 1 at 2.21 and 1 at 2.23 Å) and 1 Cr at 2.33 Å. P2 has 2 P at 2.20 and 2.23 Å and 2 Cr at 2.32 and 2.44 Å. The shortest Cr–Cr distance is 3.35 Å.", "Formation energy: −0.312 eV per atom, from antiferromagnetic bcc Cr (space group Im-3m) and black P (space group Cmce; measured enthalpies usually start from red P or else from white P, which lies higher).", "Magnetism: undecided, since the lowest states are too close to rank with confidence. One has a net moment of 2.0 μB per formula unit, and the results here are for another, which is antiferromagnetic, with no net moment. Spins are opposed in all of the Cr–Cr pairs at 3.35 Å. The spins form alternating (001) layers, 2.8 Å apart. The moments within atomic spheres, whose radii are about 0.4 of each atom's shortest bond and so grow with it, are Cr ±1.54, P1 ±0.03 μB.", "No state is clearly lower than this one, of those found from 22 collinear starts. On one structure close to the final one, rougher runs with fewer k-points give the states these energies in meV per Cr, by the share of Cr–Cr pairs that are opposed: all at 3.35 Å and none at 5.00 Å, −92; this order (all at 3.35 Å and all at 5.00 Å), −90; all at 3.35 Å and half at 5.00 Å, −86; parallel (1.9 μB on Cr), 0. With each relaxed and with the full k-points, this state lies 3.0 meV per Cr below parallel spins. The list leaves out further states, from +38 up.", "Band gap (r²SCAN): none, as the valence and conduction bands overlap, by at least 0.52 eV. The density of states at the Fermi level, averaged over about 0.1 eV, is 0.18 per eV per atom."]}, "run_times": {"this_calculation": ["VASP, r²SCAN single point, 16 runs (10 atoms): from 2.0 min (180 k-points, light settings) to 49 min (180 k-points, spin-polarised, light settings) on 4 vCPUs, summing to 2.1 h.", "VASP, r²SCAN single point, 21 runs: from 2.0 min (10 atoms, 360 k-points) to 71 min (20 atoms, 96 k-points, spin-polarised, light settings) on 16 vCPUs, summing to 3.9 h.", "The learned potential PET-OMat, finite-difference Hessian to precondition DFT's relaxation, 8 runs: from 9 s (10 atoms) to 16 s (20 atoms) on 4 vCPUs (AMD EPYC), summing to 99 s.", "VASP, r²SCAN relaxation, 7 runs: from 4.3 min (10 atoms, 80 k-points, 5 steps) to 29 min (20 atoms, 90 k-points, spin-polarised, 5 steps) on 16 vCPUs (AMD EPYC), summing to 1.8 h.", "VASP, r²SCAN relaxation (20 atoms, 75 k-points, spin-polarised, 4 steps): 17 min on 32 vCPUs (AMD EPYC).", "VASP, r²SCAN single point with band energies (10 atoms, 360 k-points, bands at 1,053 k-points, spin-polarised): 26 min on 16 vCPUs (Intel Xeon).", "Together these used 116 vCPU-hours."]}}